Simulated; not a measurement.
{"formula": "Si", "crystal": "Si", "space_group": "Fd-3m", "property": "how much a point defect lowers the lattice thermal conductivity", "of": {"defect": "As between the atoms", "charge": 1, "unpaired_electrons": 0, "masses_amu": {"As": 74.9}, "1e20_per_cm3_as_percent_of_the_atoms": 0.2}, "series": ["Defects between the atoms in Si, at a charge of +1, as scatterers of heat", "As between the atoms in Si, at each charge, as a scatterer of heat", "As between the atoms in different crystals, at a charge of +1, as a scatterer of heat"], "method": {"programs": "VASP 6.6.1 for the forces, phono3py 4.13 for three-phonon scattering and the Boltzmann equation, FourPhonon 1.3 for four-phonon scattering, and our own scripts for the sum over the three lowest branches, isotope scattering (by Tamura's formula), relaxations, force constants and T-matrix", "steps": ["The defect's spin and starting structure were taken from a separate search of ours in VASP, among several structures.", "It was relaxed in r²SCAN in supercells of 64 and 216 sites, and from r²SCAN's structure in HSE06 and in PBEsol in 64, each at that method's own lattice constants, in a uniform background charge. Since one k-point can distort a defect in the small supercell, r²SCAN relaxed it there with 4 symmetric ones, and the force that one alone then leaves was taken out of the other two methods' relaxations. Its distances and stretching constants are given for the large supercell in r²SCAN, and for the small one in the other two.", "In each of those, force constants were calculated for the guest and its first neighbours, and for any far-moved or spin-bearing atoms and their neighbours, by moves of ±0.02 Å, with symmetry used for equivalent atoms. In r²SCAN's small supercell that was done for the nearest 19 atoms, out to about the second neighbours, and every method takes the outer ones' part from there. HSE06 and PBEsol take the change from the small supercell to the large one from r²SCAN. Further out, to about 11 Å, the change in the force constants comes from the defect's strain and the pure crystal's third-order constants.", "Each phonon's rate of scattering is the T-matrix's, which holds to all orders for one defect in an endless crystal (after Mingo and others, 2010). It's averaged over the defect's orientations, multiplied by the concentration, and added to the phonon's other rates. A rate that is given for a frequency is a weighted mean over the phonons within about 12% of it, each scaled to it as the fourth power (or within about 20% and as the square, for the pure crystal's). So near a sharp resonance it can be far from the rate at that very frequency. Mass and bonds interfere, so their separate parts don't add up to the whole. A resonance here is a frequency at which one scattering channel's phase shift rises through an odd multiple of π/2, where that channel scatters as strongly as it can. It may be sharp or very broad, and is counted only if the shift goes on by at least 0.1π before it falls back. The shifts are found with the crystal's spectrum smoothed over about 0.2% of its highest frequency, so a resonance that needs a sharper feature of that spectrum, such as a flat band's edge, isn't counted. In 200 tests on coarser grids of frequencies and wavevectors, 96% gave the same result within 3%. In the others the lowest resonance moved by up to 60%, or was found on only one grid.", "The pure crystal was relaxed in each method, at 0 K and with no thermal expansion. HSE06's was relaxed in r²SCAN with the hybrid's change in the forces and stress added, as found in a supercell of 64 atoms.", "Its harmonic force constants come from moving each atom by ±0.02 Å, in r²SCAN in a supercell of 216 atoms. HSE06's and PBEsol's are those, plus the method's own difference from r²SCAN in 64 atoms. Each supercell has one k-point, away from Γ, and a cutoff of 420 eV.", "Its third- and fourth-order constants were fitted to the forces in small, randomly shaken supercells, in r²SCAN and in PBEsol. HSE06 has no fit of its own. It takes r²SCAN's, with the third order multiplied by 1.02, the ratio of the two methods' cubic forces in one shaken supercell.", "The conductivity is the lattice's alone, with three-phonon, four-phonon and natural isotope scattering, and is a mean over directions unless one is named. Relaxation times were summed over a mesh of 29,791 wavevectors, except in the three lowest branches, which our own script summed over 6,000 distinct ones that crowd towards Γ. There the three- and four-phonon rates are interpolated, with the three-phonon ones near Γ calculated on meshes two and four times as fine. For longer waves than were calculated, both are taken to fall as the square of the frequency. What the full solution of the Boltzmann equation adds to the relaxation times' result was taken from a mesh of 9,261 wavevectors, and the tunnelling between branches was added."], "known_error": "This method missed our pass mark against measurements at 300 K. For 11 impurities that give few free carriers, r²SCAN's added thermal resistivity is typically off by a factor of 1.6, either way, where the mark was 1.5. The worst three are off by 2.5 to 3, and the conductivity itself typically by 22%. Of 21 pairs of their samples that differ clearly, 15 are in the right order. A twelfth impurity gave no result. No interstitial is in that check. It's much worse for dopants that give free carriers. For five in Si, 3C-SiC and GaN, the measured added resistivity is typically four times r²SCAN's, and can be far more, probably because the carriers' own scattering is left out. So these values aren't those of a crystal with that many free carriers. The change in the force constants is cut off beyond the nearest atoms, in every method alike. Against r²SCAN's own forces for a frozen sound wave, on ten dopants, that put the bonds' part of the scattering off by about 10% in the middle of the acoustic band, and by a typical factor of 1.5 (2.7 at worst) at the lowest frequencies tested, either way. Against published calculations of 12 defects, r²SCAN's added resistivity is within 40% for nine. For three shallow dopants it's about two to four times smaller than theirs, which we haven't explained."}, "results": {"r²SCAN": {"mean_conductivity_at_300_K_without_free_carriers_W_per_m_K": {"pure": 159, "1e17 per cm³": 158, "1e18 per cm³": 149, "1e19 per cm³": 112, "1e20 per cm³": 52.2, "1e21 per cm³": 15.7}, "defects_per_cm3_that_lower_it_by": {"a tenth": 1.8e+18, "half": 3.5e+19}, "with_1e20_defects_per_cm3": {"fall_at_300_K_percent": 67, "added_thermal_resistivity_at_300_K_m_K_per_kW": 13, "conductivity_at_300_K_with_part_of_the_scattering_W_per_m_K": {"the change of the bonds alone, as if the guest had no mass": 65.6}, "other_conductivities_W_per_m_K": {"at 200 K": {"pure": 285, "with_defects": 70.9}, "at 400 K": {"pure": 110, "with_defects": 42.9}, "at 600 K": {"pure": 67.1, "with_defects": 32.0}, "with boundaries that limit free paths to 20 nm, at 300 K": {"pure": 17.9, "with_defects": 11.6}, "with boundaries that limit free paths to 100 nm, at 300 K": {"pure": 46.2, "with_defects": 19.5}, "with boundaries that limit free paths to 1000 nm, at 300 K": {"pure": 95.0, "with_defects": 27.6}}, "below_which_half_of_the_heat_is_carried_by_relaxation_times_at_300_K": {"frequency_THz": {"pure": 3.1}, "free_path_nm": {"pure": 370}}, "mean_scattering_rates_of_phonons_at_300_K_per_ns": {"1 THz": {"by_the_defects": 0.66, "by_their_bonds_alone": 0.39, "in_the_pure_crystal": 0.95}, "1.5 THz": {"by_the_defects": 5.5, "by_their_bonds_alone": 2.7, "in_the_pure_crystal": 2.5}, "2 THz": {"by_the_defects": 150, "by_their_bonds_alone": 16, "in_the_pure_crystal": 5.5}, "3 THz": {"by_the_defects": 280, "by_their_bonds_alone": 200, "in_the_pure_crystal": 14}, "4 THz": {"by_the_defects": 190, "by_their_bonds_alone": 140, "in_the_pure_crystal": 41}, "6 THz": {"by_the_defects": 160, "by_their_bonds_alone": 140, "in_the_pure_crystal": 53}}}, "lowest_resonance": {"frequency_THz": 2.1}, "the_guest's_neighbours": [{"to": "1 Si", "distance_Å": 2.36, "stretching_constant_eV_per_Å2": 7.6}, {"to": "1 Si", "distance_Å": 2.41, "stretching_constant_eV_per_Å2": 5.5}, {"to": "2 Si", "distance_Å": 2.47, "stretching_constant_eV_per_Å2": 4.6}, {"to": "1 Si", "distance_Å": 3.03, "stretching_constant_eV_per_Å2": 0.8}], "principal_stiffnesses_against_moving_that_atom_alone_eV_per_Å2": {"As": [4.7, 9.3, 15.2]}}, "HSE06": {"mean_conductivity_at_300_K_without_free_carriers_W_per_m_K": {"pure": 167, "1e17 per cm³": 166, "1e18 per cm³": 158, "1e19 per cm³": 121, "1e20 per cm³": 57.9, "1e21 per cm³": 17.8}, "defects_per_cm3_that_lower_it_by": {"a tenth": 2.1e+18, "half": 3.9e+19}, "with_1e20_defects_per_cm3": {"fall_at_300_K_percent": 65, "added_thermal_resistivity_at_300_K_m_K_per_kW": 11, "conductivity_at_300_K_with_part_of_the_scattering_W_per_m_K": {"the change of the bonds alone, as if the guest had no mass": 75.4}, "other_conductivities_W_per_m_K": {"at 200 K": {"pure": 302, "with_defects": 79.6}, "at 400 K": {"pure": 116, "with_defects": 47.3}, "at 600 K": {"pure": 70.9, "with_defects": 35.0}, "with boundaries that limit free paths to 20 nm, at 300 K": {"pure": 18.1, "with_defects": 11.9}, "with boundaries that limit free paths to 100 nm, at 300 K": {"pure": 46.6, "with_defects": 20.1}, "with boundaries that limit free paths to 1000 nm, at 300 K": {"pure": 97.0, "with_defects": 29.2}}, "below_which_half_of_the_heat_is_carried_by_relaxation_times_at_300_K": {"frequency_THz": {"pure": 3.0}, "free_path_nm": {"pure": 440}}, "mean_scattering_rates_of_phonons_at_300_K_per_ns": {"1 THz": {"by_the_defects": 0.51, "by_their_bonds_alone": 0.27, "in_the_pure_crystal": 0.88}, "1.5 THz": {"by_the_defects": 3.9, "by_their_bonds_alone": 1.7, "in_the_pure_crystal": 2.3}, "2 THz": {"by_the_defects": 49, "by_their_bonds_alone": 8.6, "in_the_pure_crystal": 5.0}, "3 THz": {"by_the_defects": 270, "by_their_bonds_alone": 180, "in_the_pure_crystal": 13}, "4 THz": {"by_the_defects": 180, "by_their_bonds_alone": 130, "in_the_pure_crystal": 39}, "6 THz": {"by_the_defects": 160, "by_their_bonds_alone": 130, "in_the_pure_crystal": 56}}}, "lowest_resonance": {"frequency_THz": 2.3}, "the_guest's_neighbours": [{"to": "1 Si", "distance_Å": 2.36, "stretching_constant_eV_per_Å2": 7.8}, {"to": "1 Si", "distance_Å": 2.41, "stretching_constant_eV_per_Å2": 5.7}, {"to": "2 Si", "distance_Å": 2.48, "stretching_constant_eV_per_Å2": 4.6}, {"to": "1 Si", "distance_Å": 2.96, "stretching_constant_eV_per_Å2": 1.1}, {"to": "2 Si", "distance_Å": 3.09, "stretching_constant_eV_per_Å2": 1.0}], "principal_stiffnesses_against_moving_that_atom_alone_eV_per_Å2": {"As": [5.0, 9.9, 15.9]}}, "PBEsol": {"mean_conductivity_at_300_K_without_free_carriers_W_per_m_K": {"pure": 127, "1e17 per cm³": 127, "1e18 per cm³": 122, "1e19 per cm³": 97.0, "1e20 per cm³": 50.2, "1e21 per cm³": 16.1}, "defects_per_cm3_that_lower_it_by": {"a tenth": 2.7e+18, "half": 5.3e+19}, "with_1e20_defects_per_cm3": {"fall_at_300_K_percent": 61, "added_thermal_resistivity_at_300_K_m_K_per_kW": 12, "conductivity_at_300_K_with_part_of_the_scattering_W_per_m_K": {"the change of the bonds alone, as if the guest had no mass": 62.8}, "other_conductivities_W_per_m_K": {"at 200 K": {"pure": 231, "with_defects": 69.7}, "at 400 K": {"pure": 87.3, "with_defects": 40.2}, "at 600 K": {"pure": 52.9, "with_defects": 29.1}, "with boundaries that limit free paths to 20 nm, at 300 K": {"pure": 15.3, "with_defects": 10.4}, "with boundaries that limit free paths to 100 nm, at 300 K": {"pure": 36.2, "with_defects": 17.3}, "with boundaries that limit free paths to 1000 nm, at 300 K": {"pure": 73.1, "with_defects": 25.8}}, "below_which_half_of_the_heat_is_carried_by_relaxation_times_at_300_K": {"frequency_THz": {"pure": 2.6}, "free_path_nm": {"pure": 540}}, "mean_scattering_rates_of_phonons_at_300_K_per_ns": {"1 THz": {"by_the_defects": 0.61, "by_their_bonds_alone": 0.31, "in_the_pure_crystal": 1.1}, "1.5 THz": {"by_the_defects": 4.5, "by_their_bonds_alone": 2.1, "in_the_pure_crystal": 2.8}, "2 THz": {"by_the_defects": 34, "by_their_bonds_alone": 13, "in_the_pure_crystal": 6.3}, "3 THz": {"by_the_defects": 210, "by_their_bonds_alone": 110, "in_the_pure_crystal": 21}, "4 THz": {"by_the_defects": 140, "by_their_bonds_alone": 110, "in_the_pure_crystal": 66}, "6 THz": {"by_the_defects": 150, "by_their_bonds_alone": 120, "in_the_pure_crystal": 84}}}, "lowest_resonance": {"frequency_THz": 2.5}, "the_guest's_neighbours": [{"to": "1 Si", "distance_Å": 2.38, "stretching_constant_eV_per_Å2": 7.0}, {"to": "3 Si", "distance_Å": 2.49, "stretching_constant_eV_per_Å2": 4.3}, {"to": "1 Si", "distance_Å": 2.91, "stretching_constant_eV_per_Å2": 1.1}, {"to": "2 Si", "distance_Å": 3.03, "stretching_constant_eV_per_Å2": 0.9}], "principal_stiffnesses_against_moving_that_atom_alone_eV_per_Å2": {"As": [5.0, 8.7, 13.1]}}}, "agreement": "At 300 K, 1e20 of these defects per cm³ lower the mean conductivity by 67% in r²SCAN, 65% in HSE06 and 61% in PBEsol. So the methods agree closely on the added resistivity, whose largest value is 1.14 times the smallest. The lowest resonance is at 2.1 THz in r²SCAN, 2.3 THz in HSE06 and 2.5 THz in PBEsol.", "structure": {"host": {"cell_in_Å": {"r²SCAN": {"a": 5.44}, "HSE06": {"a": 5.432}, "PBEsol": {"a": 5.436}}, "sites_in_r²SCAN": [["Si", "8a", 0.125, 0.125, 0.125]], "origin_choice": 2, "starting_structure": "a measured one from the Crystallography Open Database"}, "the_guest's_place_in_r²SCAN_as_fractions_of_the_cell": [0.995, 0.255, 0.021], "nearby_atoms_in_r²SCAN_in_Å_from_the_guest_with_x_along_a_and_y_in_the_plane_of_a_and_b": [["As", 0.0, 0.0, 0.0], ["Si", -0.8, 0.8, 2.07], ["Si", 1.7, -1.7, -0.18], ["Si", 2.13, 0.83, -0.92], ["Si", -0.83, -2.13, -0.93], ["Si", -2.1, 2.1, 0.59], ["Si", 0.67, 2.11, -2.24], ["Si", -2.11, -0.67, -2.24], ["Si", -0.68, 3.4, -0.79], ["Si", -3.4, 0.68, -0.79], ["Si", -0.66, 0.66, -3.54], ["Si", 2.23, -2.23, 2.02], ["Si", 0.73, 2.04, 3.32], ["Si", -2.04, -0.73, 3.32], ["Si", -2.04, -3.43, 0.61], ["Si", 3.43, 2.04, 0.61], ["Si", 0.77, -3.42, -2.12], ["Si", 3.42, -0.77, -2.12]]}, "notes": {"on all the methods": ["These values are for this defect alone, spread at random, with no clusters or precipitates. The higher concentrations may be far more than the crystal can dissolve.", "A charged defect comes with free carriers or with other defects that balance its charge, and their own scattering is left out, as is any heat that carriers conduct. For a shallow dopant, the free carriers can scatter more than the dopant does.", "Spin–orbit coupling is left out.", "In r²SCAN, the added resistivity at 1e20 per cm³ changes by 2.8% without the finest mesh of wavevectors, by relaxation times, and by 0.46% if the second neighbours' own force constants come from the strain alone.", "In the small supercell, one k-point leaves a force of up to 0.20 eV/Å in r²SCAN on the structure that was relaxed with several. So the defect feels its periodic images strongly there, and the other methods' differences from r²SCAN are less sure.", "The pure crystal's own force constants and scattering rates were calculated once beforehand, in 83 core-hours, which the runs below leave out.", "VASP prints its BRMIX warning once in a charged cell's first, rough run, since that starts from neutral atoms' density. That one is harmless."]}, "run_times": ["r²SCAN relaxation in VASP, 2 runs (65 to 217 atoms): 329 to 748 s each on 32 vCPUs (AMD EPYC, Intel Xeon).", "r²SCAN relaxation in VASP (65 atoms): 48 s on 16 vCPUs (AMD EPYC).", "r²SCAN force constants in VASP (65 atoms): 1,382 s on 16 vCPUs (Intel Xeon).", "the change in the force constants, and the supercell's stability, 8 runs: 1 to 2 s each on 4 vCPUs (AMD EPYC, Intel Xeon).", "r²SCAN force constants in VASP, 9 runs (217 atoms): 696 to 1,481 s each on 32 vCPUs (AMD EPYC, Intel Xeon).", "the T-matrix, and the Boltzmann equation in phono3py, 3 runs: 254 to 282 s each on 16 vCPUs (Intel Xeon).", "the scattering's phase shifts, for any resonances, 3 runs: 55 to 79 s each on 16 vCPUs (AMD EPYC, Intel Xeon).", "HSE06 relaxation in VASP (65 atoms): 400 s on 16 vCPUs (AMD EPYC).", "HSE06 force constants in VASP, 3 runs (65 atoms): 483 to 1,977 s each on 16 vCPUs (AMD EPYC).", "PBEsol relaxation in VASP (65 atoms): 118 s on 16 vCPUs (AMD EPYC).", "PBEsol force constants in VASP (65 atoms): 562 s on 16 vCPUs (AMD EPYC)."]}